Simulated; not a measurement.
{"step": "SiHCl2* → SiCl2* + H*", "face": "Ti₅Si₃(0001)", "about": "Part of a network of reactions for the thermal atomic layer deposition of Ti5Si3 on itself. The slab was cut from the crystal at rev-vdW-DF2's lattice (a = 7.444, c = 5.105 Å), and is 7.7 Å thick, with its lowest 53% of atoms held and Si and Ti outermost. In rev-vdW-DF2 it had the lowest surface energy of 13 endings of 3 low-index faces that aren't polar, each in its smallest cell, at chemical potentials midway between those of the film's equilibria with its two neighbouring solids. It's a magnet in rev-vdW-DF2, with up to 0.3 μB on an atom, and the learned potentials that proposed its structures take no spin. In rev-vdW-DF2's tests of this slab with Cl, CO and an adatom, a finer k-mesh than the energies' moved an energy of adsorption by up to 0.005 eV (0.2%), and more held layers by 0.08 eV (3.8%), where the percentages are of those energies' mean size. The moments lie in the slab's held underside, and the calculated crystal has none. They vary by a few μB a cell with the method and the k-mesh, at little cost in energy. r²SCAN+rVV10 would make the clean slab a stronger magnet, and 10 meV an atom lower than without spin, but that state isn't used.", "method": "Plane-wave PAW DFT in our DFT code. rev-vdW-DF2 made the structures and vibrations, from starts that learned potentials proposed, and r²SCAN+rVV10, optB88-vdW and RPBE are single points on those structures. optB88-vdW is close kin to rev-vdW-DF2, so their agreement shows little, and RPBE has no dispersion, so it binds large fragments too weakly. A star marks what is adsorbed. Each fragment is alone in its cell on a clean face, where a film that grows is crowded and rough. Energies are electronic, with no zero-point energy unless they say so. The slab is Ti54Si36, with its lowest 48 atoms held, in a cell of 1.44 nm² by 25 Å, with a dipole correction. Its k-mesh is 2×2 shifted for structures and 3×3 shifted for energies, which are extrapolated from a Gaussian smearing of 0.2 eV. Each energy had a search for lower electronic states. rev-vdW-DF2's also tested for a magnet, and the other methods have spin only where it found one. Wavenumbers are with the slab held still, so by the reduced mass the stretch of a bond to one of its atoms is too low, by up to about half where that atom is much the lighter. Reactants and products are each at their lowest found, and apart, from runs that aren't among those timed here. Atoms count as bonded within 1.22 times the sum of their covalent radii plus 0.1 Å, and hollows of different stacking aren't told apart.", "search": "The learned potential PET-MAD began 18 scans and 40 guesses with the bonds half made, and refined the lowest, which it also tried at 24 other places. Another learned potential climbed from 32 copies of the lowest tops. DFT tried 1 of the lowest paths, and a lower one may exist. Moves between sites and conformers are taken to be faster than the step. One calculator jumped between all these structures, which is the likely cause of any warning on its trajectory's energy.", "known_errors": ["Against 15 barriers of small molecules on Ru, Rh, Ir and NiAl, derived from measurements (three are those of functionals that match molecular beams, one of them RPBE), the mean absolute error was 0.41 eV (46% of the mean size) in rev-vdW-DF2, 0.50 (55%) in r²SCAN+rVV10, 0.35 (39%) in optB88-vdW and 0.16 (18%) in RPBE. On average rev-vdW-DF2 put the 7 from the gas 0.56 eV (77%) too low, the 5 splittings on the surface 0.29 eV (31%) too low and the 3 recombinations 0.28 eV (22%) too high. In rev-vdW-DF2, 29 differences between them of over 0.2 eV (0.87 on average) were 58% off, and 86% had the right sign. So rev-vdW-DF2 missed our pass mark (0.2 eV and 25%, with differences under 50% off and 85% right in sign). RPBE met it. Trends between faces are barely tested. No measured case had a halogen, a precursor or a large ligand, or was on Mo or a silicide.", "A random 162 steps were searched again on PET-MAD alone, about three times as hard and from another seed. In rev-vdW-DF2 its top was over 0.1 eV lower (about 14% of a typical barrier) in 24, and that much higher in 11. Only 10 of the lower ones were converged saddles that lead to the products, and those were at most 0.5 eV lower.", "As a test of the program alone, VASP made r²SCAN+rVV10 single points on the same structures for 1099 steps of smaller fragments without spin. Its barriers differed from our DFT code's by a mean 0.004 eV (0.6% of their mean size), and by at most 0.03."], "outcome": "The top is a saddle that was converged on DFT's forces, with a negative curvature along its mode. DFT relaxations from its two sides gave the structures before and after it. Those could stop at 0.05 eV/Å, so either may be a shelf and no true minimum.", "top_above_the_reactants_eV": {"rev-vdW-DF2": 0.27, "r²SCAN+rVV10": 0.44, "optB88-vdW": 0.25, "RPBE": 0.42, "range": "0.19 eV, 55% of their mean size (0.19 eV without RPBE)"}, "reaction_energy_eV": {"rev-vdW-DF2": -0.97, "r²SCAN+rVV10": -0.96, "optB88-vdW": -0.98, "RPBE": -0.89, "range": "0.09 eV, 9% of their mean size (0.02 eV without RPBE)", "signs": "agree"}, "rates": {"about": "By transition-state theory, at kT/h over the highest in free energy of the top and the two sides, with no tunnelling, diffusion or count of equivalent paths. Where two fragments meet, a constant is per site, and is to be multiplied by both coverages. The adsorbate's atoms vibrate harmonically on a rigid slab, with imaginary modes and those under 50 cm⁻¹ raised to that, which understates the entropy of what is loosely bound.", "°C": [200, 300, 400], "forward": {"rev-vdW-DF2_zero_point_change_to_the_top_eV": -0.05, "rev-vdW-DF2_prefactor_over_the_top_at_300_°C_per_s": "1.0e+13", "log10_rate_constant_per_s": {"rev-vdW-DF2": [10.6, 11.0, 11.4], "r²SCAN+rVV10": [8.7, 9.5, 10.1], "optB88-vdW": [10.8, 11.2, 11.5], "RPBE": [9.0, 9.7, 10.2], "range": [2.1, 1.7, 1.4], "range_without_RPBE": [2.1, 1.7, 1.4]}}, "backward": {"rev-vdW-DF2_zero_point_change_to_the_top_eV": -0.03, "rev-vdW-DF2_prefactor_over_the_top_at_300_°C_per_s": "1.3e+13", "log10_rate_constant_per_s": {"rev-vdW-DF2": [0.1, 2.4, 4.1], "r²SCAN+rVV10": [-1.5, 1.1, 2.9], "optB88-vdW": [0.3, 2.6, 4.2], "RPBE": [-0.5, 1.9, 3.6], "range": [1.8, 1.5, 1.3], "range_without_RPBE": [1.8, 1.5, 1.3]}}}, "in_rev-vdW-DF2": {"apart": {"SiHCl2*": "Cl to 1 Ti (×2); Si to 3 Ti", "SiCl2*": "Cl to 1 Ti (×2); Si to 3 Ti", "H*": "H to 3 Ti"}, "along_the_path": {"before": {"eV_against_the_top_on_the_structures_mesh": -0.04, "parting_Si2–H3_Å": 1.78, "bonded": "Cl to 1 Ti (×2); Si to 3 Ti; H to 3 Ti"}, "top": {"eV_against_the_top_on_the_structures_mesh": 0.0, "parting_Si2–H3_Å": 2.1, "bonded": "Cl to 1 Ti (×2); Si to 3 Ti; H to 3 Ti"}, "after": {"eV_against_the_top_on_the_structures_mesh": -0.56, "parting_Si2–H3_Å": 3.25, "bonded": "Cl to 1 Ti (×2); Si to 3 Ti"}}, "at_the_top": {"bonds_to_the_slab_Å": {"Cl1–Ti(s)": [2.49], "Si2–Ti(s)": [2.5, 2.95, 2.95], "H3–Ti(s)": [1.89, 1.89, 1.92], "Cl4–Ti(s)": [2.49]}, "own_bonds_Å": {"Cl1–Si2": 2.23, "Si2–Cl4": 2.23}, "bader_charge_e": -1.22, "bader_charges_e": {"Cl1": -0.71, "Si2": 0.86, "H3": -0.67, "Cl4": -0.71}, "work_function_eV": {"clean": 4.54, "with_it": 4.57}, "d_band_centre_of_the_bonded_atoms_when_clean_eV": 0.95, "moment_of_the_cell_μB": {"clean": 2.07, "with_it": 2.54}, "largest_move_of_a_slab_atom_Å": 0.18, "wavenumbers_cm-1": "559i 80 98 114 175 178 186 192 320 374 1231 1386", "structure_Å": "Cl1 0.00 0.00 2.46; Si2 -0.42 2.12 1.91; H3 0.08 1.83 -0.11; Cl4 1.63 2.82 2.46; Ti(s) 0.03 -0.05 -0.03; Ti(s) -1.57 2.79 -0.20; Ti(s) 1.69 2.82 -0.03"}}, "doubts": ["Some of these results are doubtful; see the notes after them."], "notes_on_the_results": {"doubts": ["SiHCl2* has no spin in r²SCAN+rVV10, which would make the slab a stronger magnet. Its energy includes rev-vdW-DF2's change with spin less the clean slab's, of -0.01 eV.", "SiHCl2* had the program's warning on its electronic state: unconfirmed state.", "SiCl2* has no spin in r²SCAN+rVV10, which would make the slab a stronger magnet. Its energy includes rev-vdW-DF2's change with spin less the clean slab's, of -0.01 eV.", "SiCl2* had the program's warning on its electronic state: unconfirmed state.", "H* has no spin in r²SCAN+rVV10, which would make the slab a stronger magnet. Its energy includes rev-vdW-DF2's change with spin less the clean slab's, of -0.03 eV.", "H* had the program's warning on its electronic state: changed order, unconfirmed state.", "The top has no spin in r²SCAN+rVV10, which would make the slab a stronger magnet. Its energy includes rev-vdW-DF2's change with spin less the clean slab's, of -0.01 eV.", "The top had the program's warning on its electronic state: unconfirmed state."]}, "run_times": ["a search for a fragment's poses with the learned potential PET-MAD (94 atoms): 743 s on 16 vCPUs (Intel Xeon).", "a search for a step's saddles with the learned potential PET-MAD (94 atoms): 1,216 s on 16 vCPUs (AMD EPYC).", "rev-vdW-DF2 search for a saddle and its ends in our DFT code, with the learned potential PET-MAD choosing the steps (94 atoms): 1,403 s on 16 vCPUs (AMD EPYC).", "rev-vdW-DF2 relaxation of a slab in our DFT code (90 atoms): 360 s on 16 vCPUs (AMD EPYC).", "rev-vdW-DF2 single point on a slab in our DFT code, with a search for lower electronic states, 5 runs (90 to 94 atoms): 38 to 9,352 s each on 16 vCPUs (AMD EPYC, Intel Xeon).", "r²SCAN+rVV10 single point on a slab in our DFT code, with a search for lower electronic states, 2 runs (90 to 94 atoms): 247 to 334 s each on 16 vCPUs (AMD EPYC, Intel Xeon).", "optB88-vdW single point on a slab in our DFT code, with a search for lower electronic states, 2 runs (90 to 94 atoms): 889 to 1,409 s each on 16 vCPUs (AMD EPYC).", "RPBE single point on a slab in our DFT code, with a search for lower electronic states, 2 runs (90 to 94 atoms): 1,175 to 1,335 s each on 16 vCPUs (AMD EPYC, Intel Xeon).", "searches for saddles and their ends with a learned potential, and not DFT (94 atoms): 21 s on one shared H100.", "rev-vdW-DF2 force constants of an adsorbate by finite differences in our DFT code (94 atoms): 1,346 s on 16 vCPUs (AMD EPYC)."]}